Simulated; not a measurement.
{"material": "amorphous Hf₅₆Al₂₄Y₂₀ oxynitride with 17% N", "family": "amorphous high-κ oxides", "design": {"base": "Hf", "second": "Al", "second_percent": 24, "third": "Y", "third_percent": 20, "fourth": null, "fourth_percent": 0, "nitrogen": 17}, "nominal_atomic_percent": {"Al": 9.09, "Hf": 21.21, "N": 10.56, "O": 51.57, "Y": 7.57}, "method": "One cell of this glass, which learned potentials quenched from the melt and DFT then relaxed. One cell's values scatter about the glass's. Springs kept the hot anions from pairing. So fast a quench leaves more disorder than a real glass has, and the composition may really crystallise or unmix. VASP then calculated the cells in r²SCAN+rVV10 at one k-point, without spin. A learned potential proposes how the ions follow a strain or a field, and directions in which it slides are pinned. That can leave one cell's modulus a fifth too high. The moduli are Voigt's averages, an upper bound. Neighbours are counted within 1.32 times the cation's usual distance to its three nearest anions, and their means are over the cations. The mean bond length averages each kind of bond's median. The formation energy is from the elements' crystals and molecules, with no correction. The electrons' responses are plain r²SCAN's. The spectrum is of independent electrons on a finer mesh, with the empty bands raised by HSE06's shift. Tauc's line is fitted where α is 30,000 to 200,000 per cm, and no gap is given where it ends well below the cells' lowest transitions. The index is at 633 nm, from ε∞ in a finite field, with that spectrum's dispersion.", "check_against_measurements": {"summary": "Against measurements on dense films and bulk glasses of oxides and oxynitrides, this method's mean error, and its root-mean-square error in a change, were: density 1% low and 5% (45 cases); Young's modulus 18% low and 21% (29 cases); index 1% high and 3% (34 cases); dielectric constant κ 3% low and 37% (76 cases); Tauc gap 13% low and 23% (31 cases, and 1 with no value). Over amorphous materials of all sorts, they were 1% high and 2% for 50 bond lengths, and 1% high and 13% for 53 coordination numbers. No formation energy or thermal conductivity was compared.", "properties": {"density": {"bar": "met", "least_change_taken_as_resolved": "12%"}, "Young's modulus": {"bar": "missed, with an error in a change of 21% (23% among films), against a bar of 11% and 64% for predicting no change", "least_change_taken_as_resolved": "26%"}, "refractive index": {"bar": "missed, with an error in a change of 4.1% among films, against a bar of 3.5% and 19% for predicting no change", "least_change_taken_as_resolved": "7%"}, "dielectric constant κ": {"bar": "missed, with an error in a change of 37% (45% among films), against a bar of 15% and 90% for predicting no change", "least_change_taken_as_resolved": "57%"}, "Tauc gap": {"bar": "missed, with an error in a change of 23%, against a bar of 9% and 39% for predicting no change", "least_change_taken_as_resolved": "26%"}, "mean bond length": {"bar": "missed, with an error in a change of 2.7% among films, against a bar of 2% and 22% for predicting no change", "least_change_taken_as_resolved": "4%"}, "mean coordination number": {"bar": "missed, with an error in a change of 13% (15% among films), against a bar of 10% and 69% for predicting no change", "least_change_taken_as_resolved": "17%"}}}, "atoms_in_the_cell": {"Al": 9, "Hf": 21, "N": 10, "O": 51, "Y": 7}, "density_g_per_cm3": 7.744, "youngs_modulus_gpa": 156.522, "mean_coordination": 5.892, "mean_bond_length_angstrom": 2.11, "formation_energy_ev_per_atom": -3.306, "bulk_modulus_gpa": 138.686, "shear_modulus_gpa": 59.655, "failures": [], "structure_from_the_learned_potential": {"cubic_cell_side_angstrom": 10.629, "positions_angstrom": {"Al": [[3.395, 10.59, 1.2], [5.129, 6.501, 7.58], [7.964, 6.191, 8.415], [6.547, 3.878, 6.493], [8.616, 5.726, 5.451], [7.765, 0.873, 5.993], [0.404, 9.888, 0.496], [0.321, 3.795, 9.141], [5.874, 0.163, 8.296]], "Hf": [[2.976, 5.222, 8.954], [5.597, 7.031, 0.251], [3.107, 4.133, 1.479], [8.285, 9.294, 10.244], [6.237, 1.166, 0.47], [2.826, 7.278, 1.834], [0.014, 10.045, 7.707], [5.94, 4.037, 9.405], [10.197, 2.701, 5.818], [1.625, 1.609, 3.86], [8.43, 7.594, 2.635], [3.123, 10.25, 6.066], [0.598, 6.816, 7.173], [6.307, 8.657, 5.889], [3.018, 6.957, 5.064], [5.421, 9.024, 2.968], [8.202, 4.532, 1.041], [10.588, 2.443, 1.022], [0.36, 8.641, 4.606], [5.044, 1.426, 4.002], [3.344, 3.597, 6.076]], "N": [[6.926, 10.264, 6.966], [4.954, 4.631, 7.622], [6.999, 8.3, 4.021], [1.428, 3.28, 5.135], [4.117, 8.821, 1.117], [6.962, 5.685, 10.152], [4.307, 6.955, 9.213], [9.481, 3.574, 10.213], [9.888, 10.428, 9.538], [4.781, 9.965, 4.772]], "O": [[7.302, 5.777, 2.414], [0.987, 8.198, 8.652], [4.477, 3.278, 2.75], [7.526, 4.333, 8.062], [0.747, 5.455, 8.807], [9.599, 8.675, 1.031], [4.361, 7.312, 3.486], [5.35, 2.964, 5.427], [2.537, 6.008, 7.093], [9.426, 4.261, 4.961], [2.215, 5.799, 0.266], [9.489, 0.705, 6.608], [1.394, 3.129, 2.283], [1.398, 10.438, 4.856], [0.15, 0.575, 1.688], [10.231, 1.566, 4.151], [6.931, 5.227, 5.373], [1.447, 8.328, 0.675], [2.165, 8.492, 6.232], [8.82, 7.518, 9.343], [2.568, 3.397, 7.934], [2.046, 10.601, 10.585], [1.908, 8.073, 3.438], [1.465, 3.009, 10.303], [4.252, 1.105, 0.149], [6.692, 3.126, 0.605], [4.165, 10.426, 8.003], [6.783, 7.168, 7.457], [4.611, 7.589, 6.274], [1.765, 0.315, 7.656], [6.956, 8.306, 1.212], [7.846, 2.549, 6.508], [4.556, 5.835, 1.432], [9.128, 3.103, 2.21], [7.13, 1.076, 4.368], [3.32, 1.571, 5.289], [10.474, 2.841, 7.799], [0.962, 6.509, 5.167], [9.507, 9.294, 3.505], [6.22, 1.87, 8.938], [2.356, 5.492, 2.823], [5.801, 0.387, 2.296], [4.027, 3.879, 10.212], [6.394, 10.047, 9.807], [10.149, 8.522, 6.452], [3.172, 0.791, 2.738], [9.775, 5.884, 1.613], [3.854, 5.158, 4.99], [8.126, 0.566, 0.768], [9.371, 6.745, 4.206], [9.28, 6.048, 7.08]], "Y": [[0.06, 6.86, 10.51], [2.98, 8.814, 9.379], [2.83, 1.626, 9.182], [8.582, 2.143, 8.641], [5.523, 5.199, 3.573], [0.31, 4.992, 3.549], [8.716, 0.614, 2.907]]}}, "structure_relaxed_by_dft": {"cubic_cell_side_angstrom": 10.61, "positions_angstrom": {"Al": [[3.39, 10.559, 1.189], [5.118, 6.493, 7.561], [7.951, 6.174, 8.401], [6.526, 3.882, 6.491], [8.599, 5.727, 5.441], [7.756, 0.875, 5.987], [0.409, 9.874, 0.507], [0.316, 3.796, 9.124], [5.861, 0.171, 8.289]], "Hf": [[2.978, 5.206, 8.93], [5.599, 7.019, 0.269], [3.095, 4.109, 1.466], [8.27, 9.284, 10.227], [6.226, 1.174, 0.474], [2.819, 7.252, 1.822], [0.026, 10.014, 7.7], [5.938, 4.018, 9.391], [10.152, 2.699, 5.807], [1.595, 1.579, 3.826], [8.427, 7.597, 2.624], [3.095, 10.241, 6.051], [0.608, 6.807, 7.162], [6.303, 8.644, 5.892], [3.012, 6.943, 5.045], [5.409, 9.016, 2.963], [8.186, 4.536, 1.048], [10.551, 2.419, 1.006], [0.345, 8.593, 4.593], [5.029, 1.427, 4.0], [3.32, 3.579, 6.05]], "N": [[6.93, 10.249, 6.974], [4.938, 4.629, 7.612], [6.998, 8.313, 4.016], [1.408, 3.272, 5.1], [4.132, 8.793, 1.089], [6.973, 5.68, 10.129], [4.314, 6.94, 9.209], [9.453, 3.583, 10.193], [9.887, 10.445, 9.537], [4.776, 9.943, 4.772]], "O": [[7.264, 5.797, 2.397], [0.992, 8.194, 8.648], [4.453, 3.25, 2.753], [7.511, 4.328, 8.046], [0.754, 5.447, 8.788], [9.593, 8.67, 1.018], [4.36, 7.293, 3.463], [5.333, 2.946, 5.442], [2.544, 6.009, 7.081], [9.397, 4.265, 4.939], [2.208, 5.781, 0.264], [9.467, 0.705, 6.627], [1.384, 3.108, 2.266], [1.379, 10.399, 4.843], [0.19, 0.565, 1.731], [10.185, 1.546, 4.161], [6.912, 5.229, 5.362], [1.44, 8.316, 0.699], [2.152, 8.469, 6.227], [8.806, 7.522, 9.316], [2.559, 3.386, 7.906], [2.046, 10.573, 10.56], [1.908, 8.039, 3.435], [1.455, 3.008, 10.285], [4.243, 1.109, 0.161], [6.671, 3.137, 0.623], [4.155, 10.421, 7.993], [6.771, 7.158, 7.445], [4.601, 7.569, 6.252], [1.759, 0.325, 7.636], [6.965, 8.319, 1.213], [7.836, 2.554, 6.486], [4.548, 5.8, 1.418], [9.119, 3.095, 2.208], [7.11, 1.08, 4.371], [3.296, 1.56, 5.256], [10.462, 2.837, 7.785], [0.959, 6.475, 5.164], [9.5, 9.281, 3.477], [6.21, 1.876, 8.925], [2.361, 5.471, 2.814], [5.813, 0.394, 2.298], [4.016, 3.85, 10.181], [6.376, 10.034, 9.8], [10.125, 8.5, 6.441], [3.171, 0.749, 2.735], [9.746, 5.895, 1.615], [3.835, 5.14, 4.974], [8.136, 0.608, 0.744], [9.358, 6.757, 4.206], [9.269, 6.035, 7.07]], "Y": [[0.068, 6.847, 10.491], [3.002, 8.808, 9.346], [2.827, 1.628, 9.165], [8.58, 2.105, 8.621], [5.5, 5.188, 3.564], [0.32, 4.959, 3.543], [8.681, 0.611, 2.901]]}}, "run_times": ["melt and quench on the learned potential PET-MAD-S 1.6 (with VASP's single points, to correct its pressure), 6 runs (98 to 103 atoms): 7,639 to 8,780 s each on 4 vCPUs (AMD EPYC).", "r²SCAN+rVV10 relaxation in VASP, 6 runs (98 to 103 atoms): 434 to 631 s each on 16 vCPUs (AMD EPYC).", "r²SCAN response to a field in VASP, 4 runs (98 to 103 atoms): 1,036 to 1,885 s each on 16 vCPUs (AMD EPYC, Intel Xeon).", "r²SCAN+rVV10 force constants in VASP, 4 runs (98 to 103 atoms): 532 to 926 s each on 16 vCPUs (AMD EPYC, Intel Xeon).", "r²SCAN+rVV10 elastic constants in VASP, 5 runs (98 to 103 atoms): 861 to 1,906 s each on 16 vCPUs (AMD EPYC).", "HSE06 levels in VASP, 4 runs (98 to 103 atoms): 138 to 345 s each on 16 vCPUs (AMD EPYC).", "r²SCAN optical spectrum in VASP, 4 runs (98 to 103 atoms): 654 to 877 s each on 16 vCPUs (AMD EPYC).", "r²SCAN+rVV10 elastic constants in VASP, with no result: 1,307 s on 16 vCPUs (AMD EPYC)."]}